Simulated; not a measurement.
{"formula": "K3V5O14", "space_group": "P31m", "property": "dielectric response", "method": {"name": "r²SCAN perturbation theory, at 0 K", "program": "dft", "known_error": "In our tests against measurements, in r²SCAN, electronic permittivities under 5, in transition metals' compounds, were typically 10% off (4 crystals), and static ones under 20 were 4% off (85, mostly measured at room temperature)."}, "notes": ["The indices and the reflectance, at normal incidence, hold well below the gap and above the vibrations, and the polarisability is by Clausius and Mossotti's relation. A single permittivity is a mean over directions, and the single index and the reflectance follow from the mean electronic permittivity. The principal indices are listed lowest first, and the birefringence is their spread.", "Tensors have x along a and y in the plane of a and b, and a Born tensor is that of the atom at its site's listed position, with a row for each direction of the field. An element's sites are numbered in the structure's order.", "The listed frequencies are harmonic, at Γ and transverse, with each degenerate set given once. Stability away from Γ wasn't calculated.", "The static permittivity is for a cell that keeps its shape, so it leaves out any part from a piezoelectric strain.", "The remaining notes are on the crystal's structure and ground state.", "In our tests on thirteen oxides of pentavalent V, the gap in r²SCAN was from 13% narrower than the measured one to 30% wider, and more often wider."], "structure": {"cell": {"a": 8.645, "c": 5.063}, "sites": [["K", "3c", 0.3909, 0, 0], ["V", "2b", "1/3", "2/3", 0.4677], ["V", "3c", 0.7712, 0, 0.4791], ["O", "2b", "1/3", "2/3", 0.7893], ["O", "3c", 0.1685, 0, 0.4097], ["O", "3c", 0.7512, 0, 0.7929], ["O", "6d", 0.1684, 0.7071, 0.3498]], "relaxed_in": "r²SCAN", "starting_structure": "a measured one from the Crystallography Open Database"}, "values": {"static_permittivity": 17.7, "electronic_permittivity": 4.1, "ionic_permittivity": 13.6, "refractive_index": 2.02, "principal_refractive_indices": [1.674, 2.178, 2.178], "birefringence": 0.504, "reflectance_below_the_gap": 0.115, "electronic_polarisability_Å3_per_formula_unit": 39.7, "static_permittivity_tensor": [[23.7, 0, 0], [0, 23.7, 0], [0, 0, 5.58]], "electronic_permittivity_tensor": [[4.75, 0, 0], [0, 4.75, 0], [0, 0, 2.8]], "born_charges_e": [{"site": "K", "mean": 1.25, "tensor": [[1.22, 0, 0.01], [0, 1.15, 0], [-0.02, 0, 1.39]]}, {"site": "V1", "mean": 4.43, "tensor": [[5.26, 0.42, 0], [-0.42, 5.26, 0], [0, 0, 2.78]]}, {"site": "V2", "mean": 5.67, "tensor": [[8.08, 0, -0.07], [0, 6.47, 0], [-0.02, 0, 2.47]]}, {"site": "O1", "mean": -1.2, "tensor": [[-0.72, -0.03, 0], [0.03, -0.72, 0], [0, 0, -2.15]]}, {"site": "O2", "mean": -2.59, "tensor": [[-1.73, 0, 0.26], [0, -5.4, 0], [0.23, 0, -0.63]]}, {"site": "O3", "mean": -1.07, "tensor": [[-0.72, 0, 0.68], [0, -0.68, 0], [0.15, 0, -1.82]]}, {"site": "O4", "mean": -2.71, "tensor": [[-5.71, 1.1, -0.15], [1.37, -1.51, -0.05], [-0.13, -0.01, -0.91]]}], "infrared_active_frequencies_cm-1": [67, 73, 86, 89, 106, 117, 128, 132, 143, 167, 213, 220, 244, 283, 303, 306, 351, 353, 370, 372, 390, 434, 436, 480, 495, 527, 662, 721, 895, 920, 961, 1000, 1012], "permittivity_that_each_adds": [0.74, 0.15, 0.02, 0.44, 0.42, 0.11, 0.59, 0.6, 0.7, 0.59, 0.01, 3.39, 0.04, 0.0, 0.0, 1.96, 0.43, 0.06, 0.63, 0.0, 0.3, 0.01, 0.54, 0.12, 0.05, 0.0, 1.04, 0.54, 0.0, 0.01, 0.02, 0.0, 0.07], "other_optical_frequencies_cm-1": [66, 107, 129, 158, 311, 437, 523, 852, 959], "highest_polar_longitudinal_frequency_cm-1": 1056}, "ground_state": {"method": "r²SCAN", "program": "dft", "energy_above_hull_meV_per_atom": 0, "magnetic_order": "none"}, "notes_on_the_results": {"notes": ["Of the 13.6 that the ions add to the mean permittivity, 3.39 comes from the vibration at 220 cm⁻¹ (kinetic energy 79% O and 20% V) and 1.96 from that at 306 cm⁻¹ (62% O and 38% V). The lowest vibration that adds 0.1 or more is at 67 cm⁻¹ (50% K, 36% O and 15% V), and adds 0.74. The polar vibrations' mean frequency, weighted by what each adds and taken over inverse squares, is 160 cm⁻¹.", "The lowest optical vibration's kinetic energy is 81% O and 18% V, and the highest one's 75% O and 25% V."]}, "run_times": {"this_property": ["r²SCAN DFPT Γ-point phonons, permittivity and Born charges with their ground state (22 atoms, 48 k-points, further k-points of its own for the field's response): 2.5 min on 4 vCPUs (Intel Xeon 6975P-C)."]}}